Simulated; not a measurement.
{"step": "CH3CNCH* + O* → CH2CNCH* + OH*", "face": "Ir(111)", "about": "Part of a network of reactions for the thermal atomic layer deposition of Ir on itself. The slab was cut from the crystal at rev-vdW-DF2's lattice (a = 3.859 Å), and is 11.1 Å thick, with its lowest 67% of atoms held. In rev-vdW-DF2's tests of this slab with Cl, CO and an adatom, a finer k-mesh than the energies' moved an energy of adsorption by up to 0.02 eV (1.0%), a wider cell (where the site was the same) by 0.05 eV (2.3%), and more held layers by 0.06 eV (2.9%), where the percentages are of those energies' mean size.", "method": "Plane-wave PAW DFT in our DFT code. rev-vdW-DF2 made the structures and vibrations, from starts that learned potentials proposed, and r²SCAN+rVV10, optB88-vdW and RPBE are single points on those structures. optB88-vdW is close kin to rev-vdW-DF2, so their agreement shows little, and RPBE has no dispersion, so it binds large fragments too weakly. A star marks what is adsorbed. Each fragment is alone in its cell on a clean face, where a film that grows is crowded and rough. Energies are electronic, with no zero-point energy unless they say so. The slab is Ir96, with its lowest 64 atoms held, in a cell of 1.03 nm² by 27.5 Å, with a dipole correction. Its k-mesh is 2×2 shifted for structures and 3×3 shifted for energies, which are extrapolated from a Gaussian smearing of 0.2 eV. Each energy had a search for lower electronic states. rev-vdW-DF2's also tested for a magnet, and the other methods have spin only where it found one. Wavenumbers are with the slab held still, so by the reduced mass the stretch of a bond to one of its atoms is too low, by up to about half where that atom is much the lighter. Reactants and products are each at their lowest found, and apart, from runs that aren't among those timed here. Atoms count as bonded within 1.22 times the sum of their covalent radii plus 0.1 Å, and hollows of different stacking aren't told apart.", "search": "The learned potential PET-MAD began 18 scans and 40 guesses with the bonds half made, and refined the lowest, which it also tried at 24 other places. Another learned potential climbed from 32 copies of the lowest tops. DFT tried 2 of the lowest paths, and a lower one may exist. Moves between sites and conformers are taken to be faster than the step. One calculator jumped between all these structures, which is the likely cause of any warning on its trajectory's energy.", "known_errors": ["Against 15 barriers of small molecules on Ru, Rh, Ir and NiAl, derived from measurements (three are those of functionals that match molecular beams, one of them RPBE), the mean absolute error was 0.41 eV (46% of the mean size) in rev-vdW-DF2, 0.50 (55%) in r²SCAN+rVV10, 0.35 (39%) in optB88-vdW and 0.16 (18%) in RPBE. On average rev-vdW-DF2 put the 7 from the gas 0.56 eV (77%) too low, the 5 splittings on the surface 0.29 eV (31%) too low and the 3 recombinations 0.28 eV (22%) too high. In rev-vdW-DF2, 29 differences between them of over 0.2 eV (0.87 on average) were 58% off, and 86% had the right sign. So rev-vdW-DF2 missed our pass mark (0.2 eV and 25%, with differences under 50% off and 85% right in sign). RPBE met it. Trends between faces are barely tested. No measured case had a halogen, a precursor or a large ligand, or was on Mo or a silicide.", "A random 162 steps were searched again on PET-MAD alone, about three times as hard and from another seed. In rev-vdW-DF2 its top was over 0.1 eV lower (about 14% of a typical barrier) in 24, and that much higher in 11. Only 10 of the lower ones were converged saddles that lead to the products, and those were at most 0.5 eV lower.", "As a test of the program alone, VASP made r²SCAN+rVV10 single points on the same structures for 1099 steps of smaller fragments without spin. Its barriers differed from our DFT code's by a mean 0.004 eV (0.6% of their mean size), and by at most 0.03."], "outcome": "The top is a saddle that was converged on DFT's forces, with a negative curvature along its mode. DFT relaxations from its two sides gave the structures before and after it. Those could stop at 0.05 eV/Å, so either may be a shelf and no true minimum.", "top_above_the_reactants_eV": {"rev-vdW-DF2": 1.12, "r²SCAN+rVV10": 1.15, "optB88-vdW": 1.13, "RPBE": 1.19, "range": "0.07 eV, 6% of their mean size (0.03 eV without RPBE)"}, "reaction_energy_eV": {"rev-vdW-DF2": 0.2, "r²SCAN+rVV10": 0.18, "optB88-vdW": 0.25, "RPBE": 0.31, "range": "0.13 eV, 55% of their mean size (0.07 eV without RPBE)", "signs": "agree"}, "rates": {"about": "By transition-state theory, at kT/h over the highest in free energy of the top and the two sides, with no tunnelling, diffusion or count of equivalent paths. Where two fragments meet, a constant is per site, and is to be multiplied by both coverages. The adsorbate's atoms vibrate harmonically on a rigid slab, with imaginary modes and those under 50 cm⁻¹ raised to that, which understates the entropy of what is loosely bound.", "°C": [200, 300, 400], "forward": {"rev-vdW-DF2_zero_point_change_to_the_top_eV": -0.13, "rev-vdW-DF2_prefactor_over_the_top_at_300_°C_per_s": "4.4e+12", "log10_rate_constant_per_s": {"rev-vdW-DF2": [2.0, 3.9, 5.2], "r²SCAN+rVV10": [1.8, 3.7, 5.1], "optB88-vdW": [2.0, 3.9, 5.2], "RPBE": [1.3, 3.3, 4.7], "range": [0.7, 0.6, 0.5], "range_without_RPBE": [0.2, 0.2, 0.1]}}, "backward": {"rev-vdW-DF2_zero_point_change_to_the_top_eV": -0.11, "rev-vdW-DF2_prefactor_over_the_top_at_300_°C_per_s": "8.9e+12", "log10_rate_constant_per_s": {"rev-vdW-DF2": [4.3, 5.8, 6.9], "r²SCAN+rVV10": [3.8, 5.4, 6.6], "optB88-vdW": [4.8, 6.3, 7.3], "RPBE": [4.7, 6.2, 7.2], "range": [1.0, 0.9, 0.7], "range_without_RPBE": [1.0, 0.9, 0.7]}}}, "in_rev-vdW-DF2": {"apart": {"CH3CNCH*": "C to 2 Ir; C to 1 Ir", "O*": "O to 3 Ir", "CH2CNCH*": "C to 1 Ir (×2); C to 2 Ir", "OH*": "O to 2 Ir"}, "along_the_path": {"before": {"eV_against_the_top_on_the_structures_mesh": -1.11, "parting_C5–H7_Å": 1.1, "forming_H7–O9_Å": 2.34, "bonded": "C to 1 Ir (×2); O to 3 Ir"}, "top": {"eV_against_the_top_on_the_structures_mesh": 0.0, "parting_C5–H7_Å": 1.48, "forming_H7–O9_Å": 1.17, "bonded": "C to 1 Ir (×2); O to 2 Ir"}, "after": {"eV_against_the_top_on_the_structures_mesh": -0.21, "parting_C5–H7_Å": 2.1, "forming_H7–O9_Å": 0.99, "bonded": "C to 1 Ir (×2); O to 2 Ir"}}, "at_the_top": {"bonds_to_the_slab_Å": {"C1–Ir(s)": [2.0], "C4–Ir(s)": [2.04], "O9–Ir(s)": [2.09, 2.13]}, "own_bonds_Å": {"C1–H2": 1.1, "C1–N3": 1.29, "N3–C4": 1.36, "C4–C5": 1.4, "C5–H6": 1.09, "C5–H8": 1.1, "H7–O9": 1.17}, "bader_charge_e": -0.73, "bader_charges_e": {"C1": 0.51, "H2": 0.07, "N3": -1.16, "C4": 0.32, "C5": -0.15, "H6": 0.06, "H7": 0.45, "H8": 0.06, "O9": -0.89}, "work_function_eV": {"clean": 5.75, "with_it": 5.44}, "d_band_centre_of_the_bonded_atoms_when_clean_eV": -2.13, "largest_move_of_a_slab_atom_Å": 0.15, "wavenumbers_cm-1": "1116i 83 148 149 277 295 307 413 428 501 529 571 618 716 791 912 948 1077 1151 1202 1235 1319 1436 1447 2983 2994 3091", "structure_Å": "C1 0.00 0.00 2.10; H2 0.24 -0.89 2.70; N3 -0.54 0.98 2.74; C4 -0.90 2.16 2.14; C5 -1.35 3.20 2.96; H6 -1.39 3.02 4.03; H7 -2.68 3.40 2.34; H8 -1.16 4.24 2.64; O9 -3.46 3.71 1.53; Ir(s) 0.43 -0.11 0.15; Ir(s) -0.89 2.28 0.11; Ir(s) -3.67 2.25 0.04; Ir(s) -2.30 4.64 0.02"}}, "run_times": ["a search for a fragment's poses with the learned potential PET-MAD (104 atoms): 457 s on 16 vCPUs (AMD EPYC).", "a search for a step's saddles with the learned potential PET-MAD (105 atoms): 1,390 s on 16 vCPUs (AMD EPYC).", "rev-vdW-DF2 search for a saddle and its ends in our DFT code, with the learned potential PET-MAD choosing the steps (105 atoms): 974 s on 16 vCPUs (AMD EPYC).", "rev-vdW-DF2 relaxation of a slab in our DFT code (96 atoms): 58 s on 16 vCPUs (AMD EPYC).", "rev-vdW-DF2 single point on a slab in our DFT code, with a search for lower electronic states, 3 runs (96 to 105 atoms): 30 to 517 s each on 16 vCPUs (AMD EPYC).", "r²SCAN+rVV10 single point on a slab in our DFT code, with a search for lower electronic states, 2 runs (96 to 105 atoms): 206 to 226 s each on 16 vCPUs (AMD EPYC).", "optB88-vdW single point on a slab in our DFT code, with a search for lower electronic states, 2 runs (96 to 105 atoms): 52 to 147 s each on 16 vCPUs (AMD EPYC).", "RPBE single point on a slab in our DFT code, with a search for lower electronic states, 2 runs (96 to 105 atoms): 39 to 53 s each on 16 vCPUs (AMD EPYC).", "searches for saddles and their ends with a learned potential, and not DFT (105 atoms): 17 s on one shared H100.", "rev-vdW-DF2 force constants of an adsorbate by finite differences in our DFT code, 2 runs (105 atoms): 1,006 to 1,301 s each on 16 vCPUs (Intel Xeon)."]}